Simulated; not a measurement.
{"formula": "CuBSe2", "space_group": "I-42d", "property": "point defect", "of": {"defect": "B on Se's site"}, "method": {"name": "DD-RSH-CAM supercell at one k-point, with the atoms held where r²SCAN left them after a search in PBEsol, and corrected for its size", "program": "VASP 6.6.1, with our DFT code for the band gap and the permittivities, our DFT code for the step to the valence-band top, and pydefect 0.10.1 for the correction", "known_error": "This sort of defect wasn't checked systematically, but donors' levels deeper than 0.1 eV were 0.4 eV from measured ones on average, and anion vacancies' 0.2 eV. Any check of this hybrid's levels against measurement, here or in the notes, used r²SCAN's step from the supercell's highest filled level to the valence-band top. None was repeated with the hybrid's own step, which is used here. That step is calculated in our DFT code, and is taken to be the same in VASP."}, "notes": ["Only the nearest neighbours are listed, so longer bonds may be left out.", "The remaining notes are on the crystal's structure and ground state.", "r²SCAN puts Cu's and Ag's filled d levels too high, so such a compound's gap is typically 0.6 to 1.1 eV too narrow, and can close."], "caution": "Some of these results are doubtful; see the notes after them.", "values": {"host_band_gap_eV": 2.65, "stable_charges": [0, -1, -3], "further_charges_may_be_stable": true, "transition_levels": [{"charges": "0/-1", "above_valence_band_eV": 0.71, "below_conduction_band_eV": 1.94}, {"charges": "-1/-3", "above_valence_band_eV": 1.95, "below_conduction_band_eV": 0.7}]}, "structure": {"cell": {"a": 5.287, "c": 9.67}, "sites": [["Cu", "4a", 0, 0, 0], ["B", "4b", 0, 0, 0.5], ["Se", "8d", 0.2963, 0.25, 0.125]], "relaxed_in": "r²SCAN", "starting_structure": "a calculated one from the Materials Project"}, "ground_state": {"method": "r²SCAN", "program": "our DFT code", "energy_above_hull_meV_per_atom": 42, "magnetic_order": "none"}, "notes_on_the_results": {"notes": ["Charges from +1 to −3 were calculated, in a supercell of 48 atoms whose images lie 9.7 Å apart. There, at one mean-value k-point, away from Γ, VASP relaxed 13 defect structures with PBEsol, and then, with r²SCAN, the best at each charge that the defect held. A relaxation stops, often at its first step in the second functional, once it is predicted to gain under 4 meV more in the first or 8 meV in the second, and that gain is counted. One that runs out of steps may have up to 50 meV left. The size correction (after Kumagai and Oba) uses a static permittivity of 9.9.", "VASP then ran DD-RSH-CAM on five of the defect's structures and on the perfect cell, with the atoms held. Those are the states that were stable in r²SCAN or might become so, and the hybrid hasn't tested any other charge. The valence-band top is the perfect cell's highest level, moved by DD-RSH-CAM's own step from its k-point to the true top, and the gap of 2.7 eV is DD-RSH-CAM's by our DFT code. The step from the perfect cell's highest filled level to the valence-band top is 0.46 eV, by two DD-RSH-CAM runs in our DFT code on r²SCAN's structures: the perfect supercell at its one k-point, and the crystal's own cell on a k-mesh. Having only one k-point shifts that level, usually downwards through the exact exchange, and counting the step from it cancels that error. DD-RSH-CAM's share of exact exchange falls from 100% at short range to 11% at long range, which is the inverse of the crystal's electronic permittivity, and is half way between at 0.4 Å. In our tests DD-RSH-CAM gives Cu₂O its measured gap, but makes those of CuCl, CuBr and CuI 0.5 to 0.8 eV too wide.", "As the Fermi level rises through the gap, the defect's charge goes from 0 to −1, then −3. (0/−1) lies 0.71 eV above the valence-band top and 1.94 eV below the conduction-band bottom. (−1/−3) lies 1.95 eV above the valence-band top and 0.70 eV below the conduction-band bottom. It takes more than one electron at once, but there the charge −2 lies 0.07 eV higher, so near that a negative U isn't shown. No positive state was found to be stable in the gap (though the crossing (+1/0) lies only 0.18 eV inside the valence band).", "Counting from the valence-band top, the study from r²SCAN's energies, in HSE06's gap of 2.4 eV, has (+1/−1) at 0.17 eV; (−1/−2) at 1.68 eV; (−2/−3) at 1.78 eV. That puts (+1/−1) 2.22 eV, (−1/−2) 0.71 eV and (−2/−3) 0.62 eV below HSE06's conduction-band bottom.", "At a charge of −3, it has 2 B at 1.57 Å and 2 Cu at 2.05 Å, where Se had 2 B at 2.09 Å and 2 Cu at 2.38 Å, and 2 B atoms have moved 0.9 Å off their sites. At a charge of −1, it has 2 B at 1.71 Å and 2 Cu at 2.08 Å, where Se had 2 B at 2.09 Å and 2 Cu at 2.38 Å, and lies 0.3 Å off the site. At a charge of 0, with one unpaired electron and 52% of the atoms' spin on one B and two Cu, it has 2 B at 1.72 Å and 2 Cu at 2.10 Å, where Se had 2 B at 2.09 Å and 2 Cu at 2.38 Å, and lies 0.3 Å off the site.", "At a charge of 0, DD-RSH-CAM leaves a force of 0.8 eV/Å, net of any in the perfect cell, on an atom, so that state might gain up to some tenths of an eV by relaxing."]}, "run_times": {"this_property": ["Our DFT code, r²SCAN DFPT permittivity and Born charges with their ground state (8 atoms, 5×5×5 k-mesh, 5×5×5 k-mesh for the density and further k-points of its own for the field's response): 31 s on 4 vCPUs (AMD EPYC).", "Our DFT code, RPA@r²SCAN dielectric matrix at one q-point with its ground state (8 atoms, 9 k-points, 1,213 empty bands, 150 eV screening cutoff): 27 s on 16 vCPUs (AMD EPYC).", "Our DFT code, DD-RSH-CAM single point (8 atoms, 75 k-points): 21 s on 16 vCPUs (AMD EPYC).", "Our DFT code, DD-RSH-CAM's screened stand-in single point with band energies (8 atoms, 75 k-points, bands at 2 k-points): 42 s on 16 vCPUs (AMD EPYC).", "Our DFT code, r²SCAN single point (8 atoms, 75 k-points): 4 s on 4 vCPUs (AMD EPYC).", "Our DFT code, HSE06 single point with band energies (8 atoms, 75 k-points, bands at 2 k-points): 17 s on 16 vCPUs (AMD EPYC).", "Our DFT code, r²SCAN single point with band energies (8 atoms, 147 k-points, bands at 4 k-points): 13 s on 4 vCPUs (AMD EPYC).", "Our DFT code, r²SCAN DFPT Γ-point phonons, permittivity and Born charges with their ground state (8 atoms, 5×5×5 k-mesh, 5×5×5 k-mesh for the density and further k-points of its own for the field's response): 31 s on 16 vCPUs (Intel Xeon).", "pydefect, finite-size charge corrections, 23 runs: 2 to 4 s each on 4 vCPUs, summing to 54 s.", "Our DFT code, DD-RSH-CAM single point of the perfect supercell for the step to the valence-band top (48 atoms, 1 k-point): 19 s on 16 vCPUs (Intel Xeon).", "Our DFT code, DD-RSH-CAM single point with band edges for the step to the valence-band top (8 atoms, 180 k-points): 31 s on 16 vCPUs (Intel Xeon).", "Its runs, timed or not, include those on the perfect crystal, and the semilocal search for the defect's structures."]}}